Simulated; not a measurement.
{"formula": "YGa2Ge2", "space_group": "P-3m1", "property": "electric field gradients and quadrupole couplings", "method": {"name": "r²SCAN", "program": "dft", "known_error": "In our tests on 74 crystals, 83 quadrupole couplings of various elements lay typically 10% from the measured ones, and within 25% four times in five, though small ones can be far off."}, "notes": ["The gradients are for atoms at rest. Vzz is the tensor's principal value of largest size. A coupling is the size of eQVzz/h, for the isotope's tabulated quadrupole moment Q (Stone, IAEA, INDC(NDS)-0833, 2021)."], "caution": "Some of these results are doubtful; see the notes after them.", "values": {"sites": {"Y": {"Vzz_1e21_V_per_m2": -0.71, "asymmetry": 0.0}, "Ga": {"Vzz_1e21_V_per_m2": -0.97, "asymmetry": 0.0, "Vzz_axis": "along c (towards a neighbouring Ge)", "isotope": "69Ga", "quadrupole_coupling_size_MHz": 4.0, "highest_NQR_line_MHz": 2.0}, "Ge": {"Vzz_1e21_V_per_m2": -3.83, "asymmetry": 0.0, "isotope": "73Ge", "quadrupole_coupling_size_MHz": 18.1, "highest_NQR_line_MHz": 3.02}}}, "structure": {"cell": {"a": 4.336, "c": 6.464}, "sites": [["Y", "1a", 0, 0, 0], ["Ga", "2d", "1/3", "2/3", 0.3434], ["Ge", "2d", "1/3", "2/3", 0.7361]], "relaxed_in": "r²SCAN", "starting_structure": "a calculated one from the Alexandria database"}, "ground_state": {"method": "r²SCAN", "program": "dft", "energy_above_hull_meV_per_atom": 52, "magnetic_order": "none"}, "notes_on_the_results": {"notes": ["By Löwdin's projections, Ga's p orbital along the axis of Vzz holds 0.65 electrons, and the two across it 0.63 each on average. These counts move charge from anions to cations, so they compare only between sites with like neighbours, and to about 0.03 electron. In our tests an imbalance of under 0.2 electron followed the gradient poorly.", "At Y and Ge, a coarser mesh of k-points may change the gradient by up to a quarter, or by 0.04 × 10²¹ V/m² where it is small."]}, "run_times": {"this_property": ["r²SCAN single point with electric field gradients (5 atoms, 4,500 k-points): 14 s on 16 vCPUs (Intel Xeon).", "r²SCAN single point with electric field gradients (5 atoms, 2,250 k-points): 40 s on 4 vCPUs (Intel Xeon).", "r²SCAN single point (5 atoms, 972 k-points): 12 s on 4 vCPUs (AMD EPYC).", "Together these used 7.2 vCPU-minutes."]}}